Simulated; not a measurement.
{"formula": "KSbP2Se6", "space_group": "P2_1", "property": "piezoelectric response", "method": {"name": "r²SCAN+rVV10, from the Berry phases and stresses of strained cells, the Born charges and the vibrations at Γ, at 0 K, with the response to a field in r²SCAN", "program": "dft", "known_error": "In our tests of r²SCAN on three crystals like wurtzite, d₃₃ was 2 to 20% from the measured one, and a soft crystal's coefficients, or those whose electrons' and atoms' parts largely cancel, can be much further off."}, "notes": ["The coefficients are the independent ones of one domain, in Voigt's notation, with x along a and y in the plane of a and b. e is for a held strain, and d for a free crystal. Both change sign in the inverted crystal.", "The values leave out spin–orbit coupling.", "The remaining notes are on the crystal's structure and ground state.", "The gap in r²SCAN+rVV10 is typically 20 to 30% too narrow, by our tests."], "values": {"largest_longitudinal_e_C_per_m2": 0.38, "largest_longitudinal_d_pC_per_N": 19.9, "largest_shear_d_pC_per_N": 20.5, "size_of_hydrostatic_d_pC_per_N": 16.4, "largest_longitudinal_g_mV_m_per_N": 198, "largest_thickness_coupling_k2_percent": 6.5, "largest_shear_thickness_coupling_k2_percent": 3.4, "largest_clamped_film_e31f_C_per_m2": 0.22, "largest_harvesting_figure_GPa": 0.43, "e_C_per_m2": {"e14": 0.07, "e16": -0.17, "e21": -0.27, "e22": -0.38, "e23": -0.17, "e25": 0.05, "e34": -0.05, "e36": -0.08}, "d_pC_per_N": {"d14": 7.7, "d16": -18.9, "d21": -2.1, "d22": -19.9, "d23": 5.5, "d25": 2.3, "d34": -1.6, "d36": -7.2}, "elastic_constants_GPa": {"C11": 34.5, "C12": 13.9, "C13": 13.3, "C22": 21.7, "C23": 15.5, "C33": 28.5, "C44": 16.6, "C55": 12.9, "C66": 10.4, "C15": 2.0, "C25": -0.5, "C35": 2.7, "C46": 3.2}}, "structure": {"cell": {"a": 6.887, "b": 7.966, "c": 10.01, "beta": 91.14}, "sites": [["K", "2a", 0.1908, 0, 0.0034], ["Sb", "2a", 0.3165, 0.7153, 0.4862], ["P", "2a", 0.1917, 0.2957, 0.323], ["P", "2a", 0.2985, 0.5069, 0.1932], ["Se", "2a", 0.0795, 0.7034, 0.7617], ["Se", "2a", 0.0854, 0.7039, 0.2268], ["Se", "2a", 0.1547, 0.4146, 0.5245], ["Se", "2a", 0.3346, 0.4134, -0.0036], ["Se", "2a", 0.417, 0.0978, 0.3225], ["Se", "2a", 0.4352, 0.0854, 0.6929]], "relaxed_in": "r²SCAN+rVV10", "starting_structure": "a measured one from the Crystallography Open Database"}, "ground_state": {"method": "r²SCAN+rVV10", "program": "dft", "energy_above_hull_meV_per_atom": 0, "magnetic_order": "none"}, "notes_on_the_results": {"notes": ["The longitudinal e is largest in size along (x, y, z) = (0.37, 0.93, 0.00), at −0.38 C/m². Of that, +0.02 comes from the electrons with the atoms held, and −0.40 from the atoms' shifts.", "A plate's most nearly longitudinal thickness vibration has a coupling k² of up to 6.5%, with the plate's normal along b. Along it, the static permittivity with the cell held is 10.5, and the stiffness against stretching is 22 GPa. A shear thickness vibration's k² is up to 3.4%, with the normal along (x, y, z) = (0.23, 0.89, 0.40). Its motion is along (x, y, z) = (−0.01, −0.66, 0.75), with an e of 0.17 C/m² in size and a stiffness at zero field of 7.9 GPa. The static permittivity along that normal is 11.3.", "In a film that its substrate holds in the plane, the transverse coefficient e₃₁,f, which is the charge on its faces for a stretch in the plane, is up to 0.22 C/m² in size, with the film's normal along (x, y, z) = (0.28, 0.56, 0.78). With that normal, e₃₁,f is −0.22 C/m² for a stretch along (x, y, z) = (0.34, 0.70, −0.63), against −0.05 for one across that. Of the −0.22, −0.04 comes from the electrons with the atoms held, and −0.18 from the atoms' shifts. The harvesting figure e₃₁,f²/ε is up to 0.43 GPa, with the normal along (x, y, z) = (0.23, 0.58, 0.78), where the film's relative permittivity is 12.6.", "In size, the largest longitudinal d is 19.9 pC/N, along b. The largest voltage coefficient g of a plate with electrodes on its faces, which is d over the free crystal's permittivity, both along its normal, is 198 mV m/N, along b. The largest shear coefficient of any cut is 20.5 pC/N in size, with the field along (x, y, z) = (0.31, 0.77, 0.56), and the shear in a plane that contains the field. The hydrostatic coefficient, which is the polarisation that an equal pressure on all sides gives, is 16.4 pC/N in size. The least principal strain coefficient for a field along the polar axis is too unsure to count as a result, since a small error in the forces would change it by more than a quarter. The smaller entries of d are as uncertain, though the largest is firm.", "Those oversensitive figures came out as follows: the least principal strain coefficient −5.7 pC/N."]}, "run_times": {"this_property": ["r²SCAN+rVV10 finite-difference Γ-point phonons with their ground state (20 atoms, 36 k-points): 23 s on one H100 GPU.", "r²SCAN DFPT permittivity and Born charges with their ground state (20 atoms, 36 k-points, further k-points of its own for the field's response): 5 s on one H100 GPU.", "r²SCAN+rVV10 single point with Berry-phase polarisation, 9 runs (20 atoms, 48 k-points): 2.9 to 13 min each on 4 vCPUs, summing to 59 min.", "Together these used 3.9 vCPU-hours and 28 s of an H100."]}}